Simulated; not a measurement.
{"step": "Ru(acac)2(CO)2* → Ru(acac)(CO)2* + acac*", "covered_by": "acac*, 3 in the cell, or 1.9 a nm²", "abbreviations": {"acac": "acetylacetonate, C5H7O2"}, "face": "Ru(0001)", "about": "Part of a network of reactions for the thermal atomic layer deposition of Ru on itself. The slab was cut from the crystal at rev-vdW-DF2's lattice (a = 2.711, c = 4.276 Å), and is 6.4 Å thick, with its lowest 50% of atoms held. In rev-vdW-DF2's tests of this slab with Cl, CO and an adatom, a finer k-mesh than the energies' moved an energy of adsorption by up to 0.01 eV (0.5%), a wider cell (where the site was the same) by 0.01 eV (0.6%), and more held layers by 0.07 eV (3.3%), where the percentages are of those energies' mean size.", "method": "Plane-wave PAW DFT in our DFT code. rev-vdW-DF2 made the structures and vibrations, from starts that learned potentials proposed, and r²SCAN+rVV10, optB88-vdW and RPBE are single points on those structures. optB88-vdW is close kin to rev-vdW-DF2, so their agreement shows little. RPBE has no dispersion, so it binds large fragments too weakly, to the slab and to each other. A star marks what is adsorbed. Energies are electronic, with no zero-point energy unless they say so. PET-MAD ran with D3 dispersion. The slab is Ru100, with its lowest 50 atoms held, in a cell of 1.59 nm² by 27.5 Å, with a dipole correction. Its k-mesh is 2×2 shifted for structures and 3×3 shifted for energies, which are extrapolated from a Gaussian smearing of 0.2 eV. Each energy had a search for lower electronic states. rev-vdW-DF2's also tested for a magnet, and the other methods have spin only where it found one. In a bond or a structure the slab's atoms are marked (s) and the layer's (l), and z is from the slab's highest atom under the layer alone. Atoms count as bonded within 1.22 times the sum of their covalent radii plus 0.1 Å, and hollows of different stacking aren't told apart. Wavenumbers are with the slab held still, so by the reduced mass the stretch of a bond to one of its atoms is too low, by up to about half where that atom is much the lighter. The layer is held still too, so the stretch of a heavy atom's bond to one of its light atoms can be several times too low. The layer's copies are spectators, and whatever the equation names is added to them. Every structure has that same count, which stay whole on the slab but are arranged anew, and its energy is taken against the layer alone, as its own search arranged it, which needn't be the lowest way. What is added can squeeze the spectators into the rest of a small cell, which can cost more than on a wide face at this coverage. Only a metal atom that is added, bare or in a complex, may bond to spectators, and not if one of its ligands is their like. Any other bond to one counts as another species, and so as another step. Whether such a layer would form, or last at a process's temperature, isn't tested here. Each reactant and product is at its lowest found, in a cell of its own with the whole layer. But Ru(acac)2(CO)2* was sought by landing the free molecule, so a lower form may lie behind a barrier. A path may pass through such a form, and the values still count from the given one.", "the_layer_alone_in_rev-vdW-DF2": {"copies_by_their_bonds": {"C to 1 Ru (×2); C to 2 Ru; O to 2 Ru (×2)": 3}}, "search": "The learned potential PET-MAD began 32 scans, tried tops in 48 further arrangements of the spectators, and refined the lowest. DFT tried 2 of its lowest paths, and a lower one may exist. Moves between sites, of the spectators too, are taken to be faster than the step.", "known_errors": ["Against 15 barriers of small molecules on Ru, Rh, Ir and NiAl, derived from measurements (three are those of functionals that match molecular beams, one of them RPBE), the mean absolute error was 0.41 eV (46% of the mean size) in rev-vdW-DF2, 0.50 (55%) in r²SCAN+rVV10, 0.35 (39%) in optB88-vdW and 0.16 (18%) in RPBE. On average rev-vdW-DF2 put the 7 from the gas 0.56 eV (77%) too low, the 5 splittings on the surface 0.29 eV (31%) too low and the 3 recombinations 0.28 eV (22%) too high. In rev-vdW-DF2, 29 differences between them of over 0.2 eV (0.87 on average) were 58% off, and 86% had the right sign. So rev-vdW-DF2 missed our pass mark (0.2 eV and 25%, with differences under 50% off and 85% right in sign). RPBE met it. Trends between faces are barely tested. No measured case had a halogen, a precursor or a large ligand, or was on Mo or a silicide.", "In all 26 whole reactions that were checked against tabulated enthalpies (of metal halides, carbonyls and RuO₄), all four methods put the way from the gaseous precursor to the film too far uphill, by a mean 1.6 to 1.9 eV a molecule (47% to 57% of the mean size). Their spread doesn't show this error, and how it's shared among the steps is unknown.", "That check is of clean faces. Among spectators only two values were checked, water's binding among O on Ru and CO's barrier to burning among O on Rh (with 0.44 of a layer, against the measured 0.5), and the mean absolute error was 0.18 eV (20% of the mean size) in rev-vdW-DF2, 0.33 (37%) in r²SCAN+rVV10, 0.18 (21%) in optB88-vdW and 0.27 (30%) in RPBE. These are too few for a pass.", "A lower arrangement may exist. A fragment that is no step's reactant has seldom had such a start.", "Of 161 random states and tops on covered faces, a search twice as long from another seed found one lower by over 0.1 eV for 29 (18%), by 1.12 eV at most, and only a higher one for 25. It found one for 1 of the 2 that had none.", "In 14 random cases with no spin in the narrower cells, VASP's r²SCAN+rVV10 gave the saddles' heights over their two ends within 0.008 eV of this program's on average (1.0% of their mean size), and 0.04 eV at worst."], "outcome": "The top is a saddle that was converged on DFT's forces, with a negative curvature along its mode. DFT relaxations from its two sides gave the structures before and after it. Those could stop at 0.05 eV/Å, so either may be a shelf and no true minimum. It's the highest point of a path of several stages, not all of which DFT followed. ", "top_above_the_reactants_eV": {"covered": {"rev-vdW-DF2": 0.93, "r²SCAN+rVV10": 1.09, "optB88-vdW": 0.91, "RPBE": 0.89, "range": "0.20 eV, 21% of their mean size (0.18 eV without RPBE)"}, "clean": {"rev-vdW-DF2": 0.7, "r²SCAN+rVV10": 0.76, "optB88-vdW": 0.62, "RPBE": 0.78}}, "top_above_the_free_molecule_eV": {"covered": {"rev-vdW-DF2": -1.28, "r²SCAN+rVV10": -2.09, "optB88-vdW": -1.46, "RPBE": 3.04, "range": "5.13 eV, 261% of their mean size (0.81 eV without RPBE)", "signs": "differ, but only by RPBE's"}, "clean": {"rev-vdW-DF2": -2.18, "r²SCAN+rVV10": -2.94, "optB88-vdW": -2.14, "RPBE": 1.31}}, "rates": {"about": "By transition-state theory, at kT/h over the highest in free energy of the top and the two sides, with no tunnelling, diffusion or count of equivalent paths. Where two fragments meet, a constant is per site, and is to be multiplied by both coverages. The adsorbate's atoms vibrate harmonically on a rigid slab, with imaginary modes and those under 50 cm⁻¹ raised to that, which understates the entropy of what is loosely bound. They leave out the layer's own vibrations and the entropy of its arrangements. The products apart have no energy here, so no rise to them is counted.", "°C": [200, 300, 400], "forward": {"rev-vdW-DF2_zero_point_change_to_the_top_eV": -0.07, "rev-vdW-DF2_prefactor_over_the_top_at_300_°C_per_s": "4.3e+13", "log10_rate_constant_per_s": {"rev-vdW-DF2": [4.4, 6.1, 7.3], "r²SCAN+rVV10": [2.7, 4.7, 6.1], "optB88-vdW": [4.5, 6.2, 7.4], "RPBE": [4.7, 6.4, 7.5], "range": [2.0, 1.7, 1.4], "range_without_RPBE": [1.8, 1.5, 1.3]}}, "from_the_gas": {"about": "Of an ideal gas that is trapped at every collision, and then either leaves or takes this step, on 15 sites a nm². It assumes a free way to where the path begins, which may be a ready hole in the layer, so the real chance may be orders of magnitude lower.", "collisions_per_site_and_s_at_10_Pa": [4300.0, 3900.0, 3600.0], "log10_chance_per_collision_if_the_way_in_is_free": {"rev-vdW-DF2": [0.0, 0.0, 0.0], "r²SCAN+rVV10": [0.0, 0.0, 0.0], "optB88-vdW": [0.0, 0.0, 0.0], "RPBE": [-40.1, -34.6, -30.6], "range": [40.1, 34.6, 30.6], "range_without_RPBE": [0.0, 0.0, 0.0]}}}, "in_rev-vdW-DF2": {"apart": {"Ru(acac)2(CO)2*": "Ru to 1 Ru; C to 1 Ru (×2); O to 1 Ru (×3); C to 3 Ru"}, "along_the_path": {"before": {"eV_against_the_top_on_the_structures_mesh": -0.91, "parting_Ru1–O15_Å": 2.16, "bonded": "Ru to 1 Ru; C to 1 Ru (×3); O to 1 Ru (×3); C to 3 Ru"}, "top": {"eV_against_the_top_on_the_structures_mesh": 0.0, "parting_Ru1–O15_Å": 2.26, "bonded": "Ru to 3 Ru; C to 1 Ru (×2); O to 1 Ru (×3); C to 3 Ru"}, "after": {"eV_against_the_top_on_the_structures_mesh": -0.38, "parting_Ru1–O15_Å": 2.68, "bonded": "Ru to 3 Ru; C to 1 Ru (×3); O to 1 Ru (×3); C to 2 Ru"}}, "at_the_top": {"bonds_to_the_slab_Å": {"Ru1–Ru(s)": [2.64, 2.88, 3.13], "C6–Ru(s)": [2.42], "O7–Ru(s)": [2.04], "C8–Ru(s)": [2.24], "O15–Ru(s)": [2.15], "C32–Ru(s)": [2.02, 2.26, 2.37], "O33–Ru(s)": [2.17]}, "own_bonds_Å": {"C2–C6": 1.5, "C6–O7": 1.33, "C6–C8": 1.44, "C8–C10": 1.43, "C10–C11": 1.5, "Ru1–O15": 2.26, "C10–O15": 1.32, "C16–C20": 1.51, "Ru1–O21": 2.12, "C20–O21": 1.28, "C20–C22": 1.4, "C22–C24": 1.41, "C24–C25": 1.51, "Ru1–O29": 2.13, "C24–O29": 1.27, "Ru1–C30": 1.85, "C30–O31": 1.18, "Ru1–C32": 2.02, "C32–O33": 1.27}, "bader_charge_e": -1.42, "bader_charges_e": {"Ru1": 0.99, "C2": -0.05, "C6": 0.58, "O7": -1.06, "C8": -0.13, "C10": 0.62, "C11": 0.0, "O15": -1.11, "C16": 0.02, "C20": 0.76, "O21": -1.09, "C22": -0.07, "C24": 0.78, "C25": 0.01, "O29": -1.09, "C30": 0.84, "O31": -1.15, "C32": 0.37, "O33": -1.09}, "work_function_eV": {"the_layer_alone": 4.08, "with_it": 3.35}, "wavenumbers_cm-1": "119i 41 49 57 65 75 86 101 106 112 119 126 144 152 161 168 170 183 202 206 215 223 228 242 255 287 317 326 330 342 354 387 397 403 410 418 447 468 503 515 532 552 563 572 613 637 657 758 842 883 885 923 928 959 978 996 998 1003 1008 1011 1013 1132 1175 1192 1251 1282 1302 1334 1339 1340 1341 1342 1367 1393 1406 1415 1420 1427 1430 1443 1450 1462 1503 1545 1819 2585 2897 2923 2939 2945 2993 3000 3001 3040 3044 3062 3075 3083 3108", "to_the_nearest_spectators_Å": ["H4–O(l) 2.02", "O15–H(l) 2.13", "H5–O(l) 2.15"], "structure_Å": "Ru1 0.00 0.00 2.32; C2 1.67 4.55 2.47; H3 1.10 4.56 3.42; H4 2.66 4.99 2.62; H5 1.01 5.21 1.84; C6 1.70 3.13 1.99; O7 0.49 2.60 1.88; C8 2.92 2.40 2.17; H9 3.75 3.01 2.55; C10 3.10 0.99 2.33; C11 4.14 0.49 3.30; H12 4.69 -0.37 2.91; H13 3.60 0.15 4.21; H14 4.84 1.28 3.57; O15 2.22 0.09 1.93; C16 1.08 1.96 6.14; H17 0.22 2.66 6.13; H18 1.95 2.52 5.77; H19 1.27 1.63 7.17; C20 0.80 0.81 5.20; O21 0.60 1.17 3.99; C22 0.78 -0.50 5.69; H23 0.95 -0.65 6.76; C24 0.57 -1.64 4.90; C25 0.55 -3.01 5.54; H26 -0.50 -3.33 5.65; H27 1.05 -3.73 4.88; H28 1.02 -3.01 6.53; O29 0.37 -1.64 3.64; C30 -1.68 0.77 2.49; O31 -2.61 1.27 3.00; C32 -1.05 -1.50 1.46; O33 -2.08 -2.01 1.98; Ru(s) 0.19 -2.05 -0.04; Ru(s) -1.19 0.35 -0.01; Ru(s) 1.54 0.29 -0.10; Ru(s) 2.91 2.65 -0.06; Ru(s) 0.18 2.65 -0.14; Ru(s) -2.55 -2.06 -0.13; O(l) 4.56 5.03 1.94; H(l) 2.70 -1.97 2.15; O(l) 0.48 7.29 2.06"}}, "notes": ["On the clean face, the reactants are still whole on both sides of the saddle, so it only changes how they're bound.", "In RPBE the reactant lies above the free molecule at this structure, so barriers and rates from that state mean little there."], "doubts": ["The barrier to getting through the layer from the gas has no estimate here, and may be what limits this step."], "run_times": ["a search for a fragment's layers with the learned potential PET-MAD (226 atoms): 8,138 s on 16 vCPUs (AMD EPYC).", "anneals by molecular dynamics, and relaxations with a learned potential, and not DFT (142 atoms): 126 s on one shared H100.", "relaxations with a learned potential, and not DFT (142 atoms): 2 s on one shared H100.", "rev-vdW-DF2 relaxation of a slab in our DFT code, 4 runs (142 atoms): 191 to 346 s each on 16 vCPUs (AMD EPYC, Intel Xeon).", "rev-vdW-DF2 single point on a slab in our DFT code, with a search for lower electronic states, 2 runs (142 atoms): 273 to 862 s each on 16 vCPUs (AMD EPYC, Intel Xeon).", "a search for a fragment's poses with the learned potential PET-MAD (133 atoms): 1,183 s on 16 vCPUs (AMD EPYC).", "a search for a step's saddles with the learned potential PET-MAD, 3 runs (133 to 175 atoms): 2,497 to 3,599 s each on 16 vCPUs (AMD EPYC).", "a search for a fragment's poses among spectators with the learned potential PET-MAD (175 atoms): 3,393 s on 16 vCPUs (Intel Xeon).", "rev-vdW-DF2 search for a saddle and its ends in our DFT code, with the learned potential PET-MAD choosing the steps (175 atoms): 4,644 s on 16 vCPUs (AMD EPYC).", "r²SCAN+rVV10 single point on a slab in our DFT code, with a search for lower electronic states, 2 runs (142 to 175 atoms): 477 to 503 s each on 16 vCPUs (AMD EPYC).", "optB88-vdW single point on a slab in our DFT code, with a search for lower electronic states, 2 runs (142 to 175 atoms): 211 to 290 s each on 16 vCPUs (AMD EPYC, Intel Xeon).", "RPBE single point on a slab in our DFT code, with a search for lower electronic states, 2 runs (142 to 175 atoms): 104 to 159 s each on 16 vCPUs (AMD EPYC, Intel Xeon).", "a run of our DFT code that needed more memory (175 atoms): 624 s on 16 vCPUs (AMD EPYC).", "rev-vdW-DF2 single point on a slab in our DFT code, with a search for lower electronic states (175 atoms): 547 s on 32 vCPUs (AMD EPYC).", "rev-vdW-DF2 force constants of an adsorbate by finite differences in our DFT code, 6 runs (175 atoms): 1,523 to 2,428 s each on 16 vCPUs (AMD EPYC)."]}